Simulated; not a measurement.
{"formula": "Mn2Pd3In", "space_group": "Cmmm", "property": "relaxed structure and formation energy", "method": {"name": "r²SCAN", "program": "dft", "known_error": "On magnetic metals in our tests, it missed measured formation enthalpies by 0.08 eV per atom and volumes by 2% on average. Its competing phases and elements may have used any of our builds. Put on one zero, their energies agreed within 0.13 meV per atom in nine of ten, but about one magnetic run in fifty ended in another state."}, "notes": ["A learned potential took the relaxation's first steps, and DFT finished it. No distortion of lower symmetry was looked for, except any that an order of spins or orbitals brings, so the crystal may be unstable against one.", "The hull is built from a list of measured and predicted phases of these elements, in the same method. Most of those were relaxed by a learned potential and then loosely by DFT, which in a few left the potential's cell as it was.", "In our tests the cohesive energies of 22 transition metals missed by 0.4 eV per atom on average, and a compound carries its elements' errors in proportion.", "The states at the Fermi level are averaged over about 0.1 eV.", "A label such as Pd1 counts that element's sites, in the structure's order.", "The formation energy is relative to antiferromagnetic δ-Mn (lower in r²SCAN than its usual form), fcc Pd (ferromagnetic in r²SCAN, unlike the real metal; the moments lower that metal by about 10 meV per Pd atom) and tetragonal In.", "Our list of phases has no other structure of this formula, so none was compared.", "r²SCAN can give a metal moments that are too large, or that the real one lacks, and can choose the wrong order.", "r²SCAN's large moments on Mn made several metals' volumes over 5% too large in our tests."], "values": {"formation_energy_eV_per_atom": -0.534, "energy_above_hull_meV_per_atom": 23, "cohesive_energy_eV_per_atom": 4.06, "band_gap_eV": 0.0, "states_at_fermi_level_per_eV_per_atom": 0.3, "unenhanced_sommerfeld_coefficient_mJ_per_K2_per_mol_of_atoms": 0.7, "density_g_per_cm3": 9.59, "volume_Å3_per_atom": 15.69, "magnetic_order": "antiferromagnetic", "kind_of_order_is_decided_in_this_method": true, "net_moment_μB_per_formula_unit": 0.0, "dimensions_of_bonding": 3, "is_polar": false, "nearest_neighbours_Å": {"Mn–Pd": 2.69, "Pd–In": 2.76}, "neighbours": {"Mn": "8 Pd (2 at 2.69, 4 at 2.76 and 2 at 2.83 Å), 2 Mn at 2.82 Å and 2 In at 2.97 Å [cuboctahedron]", "Pd1": "4 In at 2.76 Å, 4 Mn at 2.83 Å and 4 Pd at 2.95 Å [cuboctahedron]", "Pd2": "6 Mn (2 at 2.69 and 4 at 2.76 Å), 2 In at 2.80 Å and 4 Pd (2 at 2.86 and 2 at 2.95 Å) [cuboctahedron]", "In": "8 Pd (4 at 2.76 and 4 at 2.80 Å) and 4 Mn at 2.97 Å [cuboctahedron]"}, "shortest_distances_of_other_pairs_Å": {"In–In": 3.68}, "lowest_mixture_of_other_formulas": [{"formula": "Pd2MnIn", "space_group": "Fm-3m", "share_of_atoms": 0.667, "formation_energy_eV_per_atom": -0.563, "structure_is_from": "the Materials Project"}, {"formula": "MnPd", "space_group": "P4/mmm", "share_of_atoms": 0.333, "formation_energy_eV_per_atom": -0.544, "structure_is_from": "the Materials Project"}], "energy_above_that_mixture_meV_per_atom": 23}, "structure": {"cell": {"a": 4.109, "b": 12.45, "c": 3.681}, "sites": [["Mn", "4i", 0, 0.3273, 0], ["Pd", "2c", 0.5, 0, 0.5], ["Pd", "4j", 0, 0.1699, 0.5], ["In", "2a", 0, 0, 0]], "relaxed_in": "r²SCAN", "before_relaxation": {"source": "a calculated one from the Alexandria database", "space_group": "Cmmm", "cell": {"a": 4.22, "b": 12.44, "c": 3.667}, "sites": [["Mn", "4i", 0, 0.3306, 0], ["Pd", "2c", 0.5, 0, 0.5], ["Pd", "4j", 0, 0.171, 0.5], ["In", "2a", 0, 0, 0]]}}, "run_times": {"relaxation_and_ground_state": ["The learned potential PET-OMat, first guess at the structure, which DFT may not use (6 atoms): 9 s on 4 vCPUs (AMD EPYC).", "r²SCAN single point, 15 runs (spin-polarised): from 6 s (6 atoms, 120 k-points) to 51 s (6 atoms, 972 k-points) on 4 vCPUs, summing to 6.5 min.", "r²SCAN single point, 12 runs (12 atoms, spin-polarised, light settings): from 8 s (240 k-points) to 21 s (288 k-points) on 16 vCPUs, summing to 2.4 min.", "r²SCAN relaxation, 7 runs (6 atoms, spin-polarised): from 10 s (384 k-points, 6 steps) to 21 s (384 k-points, 9 steps) on 16 vCPUs (AMD EPYC), summing to 1.7 min.", "r²SCAN single point with band energies (6 atoms, 864 k-points, bands at 364 k-points, spin-polarised): 22 s on 16 vCPUs (Intel Xeon).", "Together these used 97 vCPU-minutes."]}}